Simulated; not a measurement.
{"formula": "SnB4S7", "space_group": "Pmn2_1", "property": "dielectric response", "method": {"name": "r²SCAN perturbation theory, at 0 K", "program": "dft", "known_error": "In our tests against measurements, in r²SCAN, electronic permittivities of main-group and closed-shell compounds were typically 4% too high (65 crystals), and static ones under 20 were 4% off (85, mostly measured at room temperature)."}, "notes": ["The indices and the reflectance, at normal incidence, hold well below the gap and above the vibrations, and the polarisability is by Clausius and Mossotti's relation. A single permittivity is a mean over directions, and the single index and the reflectance follow from the mean electronic permittivity. The principal indices are listed lowest first, and the birefringence is their spread.", "Tensors have x along a and y in the plane of a and b, and a Born tensor is that of the atom at its site's listed position, with a row for each direction of the field. An element's sites are numbered in the structure's order.", "The listed frequencies are harmonic, at Γ and transverse, with each degenerate set given once. Stability away from Γ wasn't calculated.", "The static permittivity is for a cell that keeps its shape, so it leaves out any part from a piezoelectric strain.", "The values leave out spin–orbit coupling.", "The remaining notes are on the crystal's structure and ground state.", "The gap in r²SCAN is typically 20 to 30% too narrow, by our tests."], "caution": "Some of these results are doubtful; see the notes after them.", "values": {"static_permittivity": 12.7, "electronic_permittivity": 7.07, "ionic_permittivity": 5.66, "refractive_index": 2.66, "principal_refractive_indices": [2.568, 2.662, 2.746], "birefringence": 0.177, "reflectance_below_the_gap": 0.206, "electronic_polarisability_Å3_per_formula_unit": 31.3, "static_permittivity_tensor": [[13.6, 0, 0], [0, 13.3, 0], [0, 0, 11.3]], "electronic_permittivity_tensor": [[7.54, 0, 0], [0, 7.09, 0], [0, 0, 6.6]], "born_charges_e": [{"site": "Sn", "mean": 3.44, "tensor": [[3.75, 0, 0], [0, 3.6, 0.62], [0, 0.58, 2.97]]}, {"site": "B1", "mean": 1.67, "tensor": [[1.6, -0.02, -0.1], [0.02, 2.08, -0.5], [0.33, 0.08, 1.31]]}, {"site": "B2", "mean": 1.69, "tensor": [[2.16, -0.05, -0.37], [-0.41, 1.14, 0.01], [0.35, -0.06, 1.76]]}, {"site": "S1", "mean": -1.45, "tensor": [[-1.8, 0, 0], [0, -1.28, 0.47], [0, 0.21, -1.25]]}, {"site": "S2", "mean": -1.63, "tensor": [[-1.82, -0.04, -0.53], [0.07, -1.82, -0.27], [-0.39, -0.09, -1.24]]}, {"site": "S3", "mean": -1.6, "tensor": [[-1.91, 0.4, 0.49], [0.18, -1.5, 0.41], [0.67, -0.05, -1.39]]}, {"site": "S4", "mean": -1.12, "tensor": [[-1.02, -0.23, -0.31], [-0.11, -1.05, 0.28], [-0.39, 0.08, -1.3]]}], "infrared_active_frequencies_cm-1": [59, 60, 91, 99, 106, 118, 147, 167, 176, 184, 189, 213, 223, 224, 249, 260, 261, 261, 264, 298, 309, 310, 317, 339, 340, 352, 361, 386, 388, 406, 410, 430, 435, 436, 561, 563, 566, 582, 604, 610, 630, 637, 652, 661, 666, 690, 697, 709, 712, 739, 739, 773], "permittivity_that_each_adds": [0.82, 0.92, 0.89, 0.24, 0.67, 0.4, 0.0, 0.09, 0.38, 0.01, 0.07, 0.02, 0.06, 0.01, 0.0, 0.0, 0.12, 0.0, 0.01, 0.03, 0.01, 0.0, 0.01, 0.0, 0.02, 0.0, 0.0, 0.0, 0.0, 0.0, 0.0, 0.0, 0.0, 0.0, 0.01, 0.1, 0.0, 0.12, 0.02, 0.03, 0.0, 0.01, 0.12, 0.0, 0.08, 0.0, 0.04, 0.12, 0.0, 0.0, 0.19, 0.0], "other_optical_frequencies_cm-1": [78, 102, 173, 188, 218, 251, 287, 324, 346, 382, 434, 562, 595, 612, 646, 697, 739], "highest_polar_longitudinal_frequency_cm-1": 773}, "structure": {"cell": {"a": 13.354, "b": 5.501, "c": 5.324}, "sites": [["Sn", "2a", 0, 0.1231, 0], ["B", "4b", 0.1255, 0.6624, 0.2742], ["B", "4b", 0.2485, 0.1706, 0.2949], ["S", "2a", 0, 0.8109, 0.3895], ["S", "4b", 0.1277, 0.3321, 0.3823], ["S", "4b", 0.128, 0.7092, 0.9178], ["S", "4b", 0.2388, 0.8371, 0.4182]], "relaxed_in": "r²SCAN", "starting_structure": "a calculated one from the Alexandria database"}, "ground_state": {"method": "r²SCAN", "program": "dft", "energy_above_hull_meV_per_atom": 16, "magnetic_order": "none"}, "notes_on_the_results": {"notes": ["The k-mesh may be coarse for the vibrations. It wasn't refined further, since a small error in their forces would change the static permittivity by under 4%.", "Of the 5.66 that the ions add to the mean permittivity, 0.92 comes from the vibration at 60 cm⁻¹ (kinetic energy 91% Sn), 0.89 from that at 91 cm⁻¹ (46% S and 45% Sn) and 0.82 from that at 59 cm⁻¹ (86% Sn and 11% S). The polar vibrations' mean frequency, weighted by what each adds and taken over inverse squares, is 88 cm⁻¹.", "The lowest optical vibration's kinetic energy is 86% Sn and 11% S, and the highest one's 83% B and 17% S."]}, "run_times": {"this_property": ["r²SCAN DFPT Γ-point phonons, permittivity and Born charges with their ground state (24 atoms, 36 k-points, further k-points of its own for the field's response): 2.0 min on 16 vCPUs (Intel Xeon)."]}}